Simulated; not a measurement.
{"formula": "Tl4HgBr6", "space_group": "P4/mnc", "property": "electric field gradients and quadrupole couplings", "method": {"name": "r²SCAN+rVV10", "program": "dft", "known_error": "These runs use's own PAW data, which differ from the ground state's."}, "notes": ["The gradients are for atoms at rest. Vzz is the tensor's principal value of largest size. A coupling is the size of eQVzz/h, for the isotope's tabulated quadrupole moment Q (Stone, IAEA, INDC(NDS)-0833, 2021). A site's number counts its element's sites in the structure's order.", "Spin–orbit coupling is left out, which can move the gradients at and beside Tl and Hg. In our tests it moved some heavy elements' by next to nothing, and Bi's in Bi₂Se₃ by over half.", "We haven't compared a gradient at Tl and Hg with measurement, so the known error doesn't cover it.", "The remaining notes are on the crystal's structure and ground state.", "Without spin–orbit coupling, the gap in r²SCAN+rVV10 of a halide of Tl or Pb is typically about 10% too narrow."], "structure": {"cell": {"a": 8.805, "c": 8.795}, "sites": [["Tl", "8g", 0.1457, 0.6457, 0.25], ["Hg", "2a", 0, 0, 0], ["Br", "4e", 0, 0, 0.2899], ["Br", "8h", 0.1443, 0.3199, 0]], "relaxed_in": "r²SCAN+rVV10", "starting_structure": "a measured one from the Crystallography Open Database"}, "values": {"sites": {"Tl": {"Vzz_1e21_V_per_m2": 4.66, "asymmetry": 0.24}, "Hg": {"Vzz_1e21_V_per_m2": -36.0, "asymmetry": 0.0, "Vzz_axis": "along c (towards a neighbouring Br)", "isotope": "201Hg", "quadrupole_coupling_size_MHz": 337, "highest_NQR_line_MHz": 168}, "Br1": {"Vzz_1e21_V_per_m2": 35.2, "asymmetry": 0.0, "isotope": "79Br", "quadrupole_coupling_size_MHz": 263, "highest_NQR_line_MHz": 132}, "Br2": {"Vzz_1e21_V_per_m2": 3.88, "asymmetry": 0.1, "isotope": "79Br", "quadrupole_coupling_size_MHz": 29.0, "highest_NQR_line_MHz": 14.5}}}, "ground_state": {"method": "r²SCAN+rVV10", "program": "dft", "energy_above_hull_meV_per_atom": 0, "magnetic_order": "none"}, "run_times": {"this_property": ["r²SCAN+rVV10 single point with electric field gradients (22 atoms, 54 k-points): 44 s on 4 vCPUs (Intel Xeon)."]}}